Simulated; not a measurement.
{"formula": "BiIrS2", "space_group": "R-3m", "property": "relaxed structure and formation energy", "method": {"name": "r²SCAN", "program": "dft", "known_error": "On compounds other than oxides and halides in our tests, it missed measured formation enthalpies by 0.06 eV per atom and volumes by 1.6% on average. Its competing phases and elements may have used any of our builds. Put on one zero, their energies agreed within 0.13 meV per atom in nine of ten, but about one magnetic run in fifty ended in another state."}, "notes": ["A learned potential took the relaxation's first steps, and DFT finished it. No distortion of lower symmetry was looked for, except any that an order of spins or orbitals brings, so the crystal may be unstable against one.", "The values with spin–orbit coupling rest on a further run, with no atom moved. All the others leave it out.", "The hull is built from a list of measured and predicted phases of these elements, in the same method. Most of those were relaxed by a learned potential and then loosely by DFT, which in a few left the potential's cell as it was.", "In our tests the cohesive energies of 22 transition metals missed by 0.4 eV per atom on average, and a compound carries its elements' errors in proportion.", "Without spin–orbit coupling, which lowers free atoms of Tl, Pb, Bi and Po, the cohesive energy is too high.", "The states at the Fermi level are averaged over about 0.1 eV.", "The formation energy is relative to rhombohedral Bi, fcc Ir and orthorhombic S₈.", "Our list of phases has no other structure of this formula, so none was compared."], "values": {"formation_energy_eV_per_atom": -0.395, "energy_above_hull_meV_per_atom": 39, "cohesive_energy_eV_per_atom": 4.22, "band_gap_eV": 0.0, "states_at_fermi_level_per_eV_per_atom": 0.16, "unenhanced_sommerfeld_coefficient_mJ_per_K2_per_mol_of_atoms": 0.38, "density_g_per_cm3": 8.71, "volume_Å3_per_atom": 22.19, "magnetic_order": "none", "formation_energy_with_spin_orbit_eV_per_atom": -0.388, "band_gap_with_spin_orbit_eV": 0.0, "states_at_fermi_level_with_spin_orbit_per_eV_per_atom": 0.2, "dimensions_of_bonding": 3, "is_polar": false, "nearest_neighbours_Å": {"Ir–S": 2.37, "Bi–S": 2.85}, "neighbours": {"Bi": "2 S at 2.85 Å (180° apart)", "Ir": "6 S at 2.37 Å [IrS₆ octahedron, angles 82 to 98°]", "S": "3 Ir at 2.37 Å and 1 Bi at 2.85 Å"}, "shortest_distances_of_other_pairs_Å": {"Bi–Bi": 3.57, "Ir–Ir": 3.57}, "lowest_mixture_of_other_formulas": [{"formula": "BiIrS", "space_group": "P2_13", "share_of_atoms": 0.397, "formation_energy_eV_per_atom": -0.344, "structure_is_from": "the Materials Project"}, {"formula": "BiIr4S8", "space_group": "C2/m", "share_of_atoms": 0.382, "formation_energy_eV_per_atom": -0.532, "structure_is_by_analogy": true}, {"formula": "Bi2S3", "space_group": "Pnma", "share_of_atoms": 0.221, "formation_energy_eV_per_atom": -0.427, "structure_is_from": "the Materials Project"}], "energy_above_that_mixture_meV_per_atom": 39}, "structure": {"cell": {"a": 3.566, "c": 24.17}, "sites": [["Bi", "3a", 0, 0, 0], ["Ir", "3b", 0, 0, 0.5], ["S", "6c", 0, 0, 0.1181]], "relaxed_in": "r²SCAN", "before_relaxation": {"source": "a calculated one from the Open Quantum Materials Database", "space_group": "R-3m", "cell": {"a": 3.59, "c": 24.22}, "sites": [["Bi", "3a", 0, 0, 0], ["Ir", "3b", 0, 0, 0.5], ["S", "6c", 0, 0, 0.1185]]}}, "notes_on_the_results": {"notes": ["Through its 6 S, Ir shares edges with 6 Ir. That count leaves out Bi.", "No lower state came from starting with parallel spins."]}, "run_times": {"relaxation_and_ground_state": ["The learned potential PET-MAD, first guess at the structure, which DFT may not use (4 atoms): 16 s on 4 vCPUs (AMD EPYC).", "r²SCAN single point, 4 runs (4 atoms): from 6 s (432 k-points, light settings) to 9 s (432 k-points, spin-polarised, light settings) on 4 vCPUs (AMD EPYC), summing to 29 s.", "r²SCAN relaxation (4 atoms, 512 k-points, 5 steps): 10 s on 4 vCPUs (AMD EPYC).", "r²SCAN relaxation (4 atoms, 2,700 k-points, 4 steps): 10 s on 16 vCPUs (AMD EPYC).", "r²SCAN single point with band energies (4 atoms, 578 k-points, bands at 267 k-points): 10 s on 4 vCPUs (AMD EPYC).", "r²SCAN single point with density of states (4 atoms, 2,000 k-points): 13 s on 4 vCPUs (AMD EPYC).", "r²SCAN+SOC single point with density of states (4 atoms, 2,000 k-points): 16 s on 16 vCPUs (AMD EPYC).", "Together these used 12 vCPU-minutes."]}}